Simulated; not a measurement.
{"reaction": "TiCl3(OMe) → TiCl3 + OMe", "what": "Loss of OMe from trichloro(methoxo)titanium as a radical, in the gas", "ligands": {"OMe": "methoxo"}, "about": "Each species is calculated as one uncharged molecule in vacuum, in its lowest form found, whatever its form in a real solid, liquid or vapour. Molecules are chosen to fill series, and some have never been made.", "series": ["Loss of OMe from MCl3(OMe) as a radical, in the gas", "Loss of X from TiCl3X as a radical, in the gas", "Loss of OMe from Ti(OMe)Z3 as a radical, in the gas", "Loss of OMe from Ti(OMe)ₙCl₄₋ₙ as a radical, in the gas"], "method": {"program": "The DFT code, in Gaussian basis sets, with all electrons and scalar relativity (X2C).", "structures": "Shapes, conformers and spins were searched with the learned potential OrbMol-v2. The lowest few of each spin were then relaxed in PBE0-D3(BJ), which also gave the harmonic vibrations. That used x2c-TZVPPall on C and H, and the energies' basis on other atoms.", "energies": "Single points on those structures, each with a search for lower electronic states, in x2c-TZVPPall (quadruple zeta from K on) with added diffuse functions, and with no counterpoise correction. Open shells are unrestricted, and so is a singlet where that lowers it. Each species has the spin that is lowest in ωB97M-V, which is the main method. ωB97M(2) is a double hybrid. Its second-order term can fail badly for a partly filled d shell, above all in the first row.", "CCSD(T)": "On restricted Hartree–Fock orbitals, in x2c-TZVPPall, plus MP2's change on going to x2c-QZVPPall with added diffuse functions. Hf to Hg instead have cc-pwCVTZ-PP and cc-pwCVQZ-PP, with core potentials. The valence is correlated, with any shells just under it, and the rest is frozen. It isn't extrapolated to a complete basis.", "thermal_terms": "An ideal gas at 1 bar, of rigid rotors with PBE0-D3(BJ)'s unscaled harmonic vibrations. The entropy of modes under about 100 cm⁻¹ is damped by Grimme's formula. Only one conformer counts, so entropies and free energies of floppy molecules are rough. All the methods share these terms, and the spin–orbit shift.", "charges_and_bond_orders": "Intrinsic charges and spin populations come from the DFT code's own form of intrinsic atomic orbitals, and bond orders are Wiberg–Mayer indices in similar orbitals.", "spin_orbit_coupling": "Only degenerate radicals' first-order lowering is counted, from their PBE0 orbitals, or for a free atom from the DFT code's built-in PBE atom."}, "check_against_measurements": "This reaction counts as unchecked, as the check had too few cases like it. On 30 measured transition metals' bond enthalpies (nearly all to F, Cl or methyl, and none of them to Zr or Hf), ωB97M-V is off by a mean of 18 kJ/mol (4.8%), and passes the marks that were set beforehand.", "check_of_the_search": "Of 139 random reactions that were searched again, with 2.5 times the effort and other random starts, 0 of 263 species and 2 of 32 saddles came out over 4 kJ/mol lower. The largest fall in a barrier was 41 kJ/mol (13%). The reaction enthalpies moved by a mean of 0.1 kJ/mol (0.04%). That leaves out 1 whose repeat hadn't ended.", "doubts": ["Some of these results are doubtful; see the notes after them."], "products_less_reactants": {"enthalpy_at_298_K_kJ_per_mol": {"ωB97M-V": 367.2, "PBE0-D3(BJ)": 373.1, "r²SCAN-D4": 400.6, "ωB97M(2)": 401.3, "CCSD(T)": 406.5}, "agreement": "The 5 values agree on its sign. They span 39 kJ/mol, or 11% of ωB97M-V's.", "its_parts_kJ_per_mol": {"ωB97M-V electronic energy": 382.3, "spin–orbit shift": -0.8, "PBE0-D3(BJ) zero-point energy": -15.8, "heating to 298 K": 1.4}, "PBE0-D3(BJ)_entropy_at_298_K_J_per_mol_K": 164, "ωB97M-V_Gibbs_energy_at_1_bar_kJ_per_mol": {"298 K": 318, "500 K": 283, "700 K": 248}, "D3(BJ)_dispersion's_part_of_PBE0's_value_kJ_per_mol": 9.2}, "the_broken_bond_in_PBE0-D3(BJ)": {"ligand": "OMe", "distances_Å": {"Ti–O": 1.718}, "bond_order": 1.22, "relaxed_force_constant_N_per_m": 527, "ligand's_intrinsic_charge_e": -0.18, "ligand's_Bader_charge_e": -0.45, "electronic_energy_to_part_the_unrelaxed_fragments_kJ_per_mol": 419, "their_relaxation_afterwards_kJ_per_mol": {"the rest": -25, "the ligand": -6}}, "ceilings_on_the_rate": {"method": "A rough ceiling, as no path was searched: the equilibrium constant, times the rate at which the two products would rejoin if every collision of hard spheres 5 Å across did so, and at most kT/h. A barrier to rejoining, a change of spin or the need to line up makes the real rate lower, perhaps by powers of ten. It's the forward rate alone, in the high-pressure limit, so a small molecule at a reactor's pressure can be far slower, and a surface far faster. The rates aren't checked against measurements, and an error of 10 kJ/mol changes one 8-fold at 300 °C. The methods share their entropies, whose error can be tenfold too, and isn't in the spread.", "200 °C": {"log10_of_the_rate_per_s": {"ωB97M-V": -21.9, "PBE0-D3(BJ)": -22.5, "r²SCAN-D4": -25.6, "ωB97M(2)": -25.7, "CCSD(T)": -26.2}, "spread_across_methods_in_powers_of_ten": 4.3, "in_ωB97M-V": {"set_by": "the products' parting", "ΔH_kJ_per_mol": 366, "log10_of_the_prefactor_of_exp(−ΔH/RT)_per_s": 18.5}}, "300 °C": {"log10_of_the_rate_per_s": {"ωB97M-V": -14.8, "PBE0-D3(BJ)": -15.3, "r²SCAN-D4": -17.8, "ωB97M(2)": -17.9, "CCSD(T)": -18.4}, "spread_across_methods_in_powers_of_ten": 3.6, "in_ωB97M-V": {"set_by": "the products' parting", "ΔH_kJ_per_mol": 365, "log10_of_the_prefactor_of_exp(−ΔH/RT)_per_s": 18.5}}, "400 °C": {"log10_of_the_rate_per_s": {"ωB97M-V": -9.8, "PBE0-D3(BJ)": -10.3, "r²SCAN-D4": -12.4, "ωB97M(2)": -12.5, "CCSD(T)": -12.9}, "spread_across_methods_in_powers_of_ten": 3.0, "in_ωB97M-V": {"set_by": "the products' parting", "ΔH_kJ_per_mol": 364, "log10_of_the_prefactor_of_exp(−ΔH/RT)_per_s": 18.4}}}, "species": [{"species": "TiCl3(OMe)", "name": "trichloro(methoxo)titanium", "formula": "CH3Cl3OTi", "spin": "singlet", "starts_relaxed": {"by the learned potential": 16, "by DFT, until clearly higher": 1}, "in_PBE0-D3(BJ)": {"bonds_to_the_centre": [{"ligand": "Cl", "count": 3, "distances_Å": {"Ti–Cl": 2.189}, "bond_order": 0.99, "relaxed_force_constant_N_per_m": 247, "ligand's_intrinsic_charge_e": -0.36}, {"ligand": "OMe", "count": 1, "distances_Å": {"Ti–O": 1.718}, "bond_order": 1.22, "relaxed_force_constant_N_per_m": 527, "ligand's_intrinsic_charge_e": -0.18}], "angles_degrees": {"Cl–Ti–Cl": [110], "Cl–Ti–O": [108, 109]}, "centre's_charge_e": {"intrinsic": 1.26, "Bader": 2.14}, "dipole_moment_D": 3.69, "highest_filled_level_eV": -9.08, "orbital_gap_eV": 6.19, "zero_point_energy_kJ_per_mol": 121.2, "entropy_at_298_K_J_per_mol_K": 402, "strongest_harmonic_infrared_bands_[cm⁻¹,km/mol]": [[495, 330], [644, 62], [1230, 517], [3041, 42], [3127, 21]], "atoms_Å": "Ti 0.000 0.000 0.000; Cl -1.334 -0.344 -1.701; Cl -0.525 1.867 1.014; Cl 2.083 0.056 -0.668; C -0.341 -2.379 1.978; O -0.184 -1.301 1.107; H 0.619 -2.883 2.107; H -0.694 -2.016 2.945; H -1.068 -3.079 1.563"}}, {"species": "TiCl3", "name": "titanium trichloride", "formula": "Cl3Ti", "spin": "doublet", "⟨S²⟩_in_ωB97M-V": 0.753, "starts_relaxed": {"by the learned potential": 16, "by DFT, until clearly higher": 5}, "in_PBE0-D3(BJ)": {"bonds_to_the_centre": [{"ligand": "Cl", "count": 3, "distances_Å": {"Ti–Cl": 2.19}, "bond_order": 0.99, "relaxed_force_constant_N_per_m": 248, "ligand's_intrinsic_charge_e": -0.4}], "angles_degrees": {"Cl–Ti–Cl": [120]}, "centre's_charge_e": {"intrinsic": 1.18, "Bader": 1.81}, "centre's_intrinsic_spin_population": 1.08, "dipole_moment_D": 0.0, "highest_filled_level_eV": -7.67, "orbital_gap_eV": 4.49, "zero_point_energy_kJ_per_mol": 9.9, "entropy_at_298_K_J_per_mol_K": 333, "strongest_harmonic_infrared_bands_[cm⁻¹,km/mol]": [[503, 340]], "atoms_Å": "Ti 0.000 0.000 0.000; Cl 0.498 -2.129 0.122; Cl -1.982 0.623 -0.694; Cl 1.484 1.506 0.572"}}, {"species": "OMe", "name": "methoxyl radical", "formula": "CH3O", "smiles": "C[O]", "spin": "doublet", "⟨S²⟩_in_ωB97M-V": 0.754}], "notes_on_the_results": {"doubts": ["ωB97M-V's reaction energy is 39 kJ/mol below CCSD(T)'s 422 (both electronic), so the main value is unsure."]}, "run_times": ["search over shapes, conformers and spins, with the learned potential OrbMol-v2, 3 runs (4 to 9 atoms): 16 to 21 s each on 4 vCPUs (AMD EPYC).", "PBE0-D3(BJ) relaxations and vibrations, in the DFT code, 3 runs (4 to 9 atoms): 26 to 280 s each on 4 vCPUs (AMD EPYC).", "single points in four functionals, with PBE0's charges and bond orders, in the DFT code, 3 runs (4 to 9 atoms): 17 to 110 s each on 4 vCPUs (AMD EPYC).", "CCSD(T) in a triple-zeta basis, and MP2 in a quadruple-zeta one, in the DFT code (9 atoms): 70 s on 16 vCPUs (AMD EPYC).", "CCSD(T) in a triple-zeta basis, and MP2 in a quadruple-zeta one, in the DFT code (4 atoms): 104 s on 8 vCPUs (AMD EPYC).", "CCSD(T) in a triple-zeta basis, and MP2 in a quadruple-zeta one, in the DFT code (5 atoms): 16 s on 4 vCPUs (AMD EPYC).", "PBE0-D3(BJ) single points of the two unrelaxed fragments, in the DFT code (4 atoms): 10 s on 4 vCPUs (AMD EPYC)."]}